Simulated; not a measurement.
{"formula": "GdRh2Si2", "space_group": "I4/mmm", "property": "relaxed structure and ground state", "method": {"name": "r²SCANh", "program": "dft", "in_general": "The crystal is relaxed with density functional theory in a plane-wave PAW code, using r²SCANh, a hybrid of r²SCAN with a tenth of exact exchange, with spin. DFT starts from a learned potential's guess (PET-MAD or PET-OMat) where that lies near the starting structure, and from the starting structure too where the guess goes far. A few collinear magnetic orders are tried wherever a moment survives, and the relaxation keeps the starting symmetry unless such an order lowers it. All this is at 0 K, for perfectly ordered crystals, without zero-point energy, spin–orbit coupling, a Hubbard U or long-range dispersion forces. Here r²SCAN relaxes each crystal first and searches its magnetic orders. r²SCANh then relaxes it again on a coarser k-mesh, and its energy is corrected to the usual mesh by the change that r²SCAN shows between the two. That leaves an error of about 2 meV per atom in an insulator, and up to 20 in a metal. Where both functionals give a crystal no moments and a gap of over 0.15 eV, and r²SCAN shows that the coarser mesh displaces its structure, that is corrected in the same way."}, "notes": ["r²SCANh began from r²SCAN's result, and ran on a coarser k-mesh. Its energy is corrected to the usual mesh by the change that r²SCAN shows between the two, which in a metal leaves it uncertain by 5 to 20 meV per atom."], "values": {"volume_Å3_per_atom": 16.31, "density_g_per_cm3": 8.54, "formation_energy_eV_per_atom": -1.256, "band_gap_eV": 0.0, "magnetic_order": "antiferromagnetic", "net_spin_moment_μB_per_formula_unit": 0.0, "largest_atomic_spin_moment_μB": 7.18}, "structure": {"cell": {"a": 4.041, "c": 9.99}, "sites": [["Gd", "2a", 0, 0, 0], ["Rh", "4d", 0, 0.5, 0.25], ["Si", "4e", 0, 0, 0.376]], "relaxed_in": "r²SCANh", "starting_structure": "a calculated one from the Materials Project", "before_relaxation": {"space_group": "I4/mmm", "cell": {"a": 4.054, "c": 10.013}, "sites": [["Gd", "2a", 0, 0, 0], ["Rh", "4d", 0, 0.5, 0.25], ["Si", "4e", 0, 0, 0.3769]]}}, "notes_on_the_results": {"notes": ["Relaxed GdRh₂Si₂: space group I4/mmm, 5 atoms in the primitive cell, 16.31 Å³ per atom, 8.54 g/cm³", "Neighbours: Gd has 8 Si at 3.11 Å and 8 Rh at 3.21 Å. Rh has 4 Si at 2.38 Å, 4 Rh at 2.86 Å and 4 Gd at 3.21 Å. Si has 4 Rh at 2.38 Å, 1 Si at 2.48 Å and 4 Gd at 3.11 Å.", "Formation energy: −1.256 eV per atom, from ferromagnetic hcp Gd (space group P6_3/mmc), fcc Rh (space group Fm-3m) and Si (space group Fd-3m).", "Magnetism: undecided, since r²SCANh can't rank its best parallel and opposed orders. The results here are for the one that is antiferromagnetic, with no net moment. Spins are parallel out to 5.71 Å, and opposed in all of the Gd–Gd pairs at 5.75 Å and in none at 8.08 Å. The spins form alternating (001) layers, 5.0 Å apart. The moments within atomic spheres, whose radii are about 0.4 of each atom's shortest bond and so grow with it, are Gd ±7.18 μB. r²SCAN searched the magnetic orders from four collinear starts, and its best with opposed spins was then relaxed in r²SCANh, as were parallel spins. In r²SCANh it lies 44 meV per Gd below them, give or take 100 on these k-meshes, which is too little to rank them. The order that can't be ranked against this one has a net moment. In r²SCAN itself, the best order with opposed spins lies 34 meV per Gd below parallel spins.", "r²SCAN had relaxed the crystal to 16.43 Å³ per atom.", "Band gap (r²SCANh): none, so it is a metal."]}, "run_times": {"this_calculation": ["r²SCAN single point, 10 runs (spin-polarised): from 5 s (5 atoms, 392 k-points, light settings) to 10 s (5 atoms, 1,125 k-points) on 4 vCPUs (AMD EPYC), summing to 74 s.", "r²SCAN single point, 3 runs (10 atoms, spin-polarised): from 11 s (288 k-points, light settings) to 13 s (576 k-points) on 16 vCPUs, summing to 37 s.", "r²SCAN relaxation (5 atoms, 512 k-points, spin-polarised, 6 steps): 11 s on 4 vCPUs (AMD EPYC).", "r²SCAN relaxation (10 atoms, 576 k-points, spin-polarised, 4 steps): 19 s on 16 vCPUs (AMD EPYC).", "r²SCANh single point, 4 runs (spin-polarised): from 34 s (5 atoms, 6×6×6 k-mesh) to 2.7 min (10 atoms, 108 k-points) on 16 vCPUs, summing to 6.3 min.", "PBEsol+U single point, 4 runs (spin-polarised): from 3 s to 6 s (both of those: 5 atoms, 32 k-points) on 4 vCPUs (AMD EPYC), summing to 18 s.", "PBEsol+U search for the lowest filling of the orbitals, 2 runs (spin-polarised, light settings): 2 s (5 atoms, 32 k-points) and 3 s (10 atoms, 16 k-points) on 4 vCPUs (AMD EPYC).", "r²SCANh relaxation, 2 runs (spin-polarised, 5 steps): 4.1 min (5 atoms, 6×6×6 k-mesh) and 8.1 min (10 atoms, 108 k-points) on 16 vCPUs (Intel Xeon).", "Together these used 5.3 vCPU-hours."]}}